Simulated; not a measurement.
{"title": "CH₃F breaking its C–F bond, on bare GaN(10-10)", "sort": "an etchant's dissociation", "process": "chemical etching, by neutral molecules or atoms in a vacuum, with no ions, light or solvent", "equation": "the surface + CH₃F(g) → CH₃ (on 1 N) + F (on 1 Ga)", "notation": "A star marks an atom that is bound to the rest of the solid, a dot a dangling bond, and (g) one molecule or atom in the gas.", "surface": "bare GaN(10-10).", "molecules": ["CH₃F, fluoromethane"], "series": [{"series": "A molecule breaks one of its bonds on a bare surface (the surface: bare GaN(10-10))", "what_changes": "the etchant", "here": "CH₃F"}, {"series": "A molecule breaks one of its bonds on a bare surface (the etchant: CH₃F)", "what_changes": "the surface and its site", "here": "bare GaN(10-10)"}], "method": {"slab": "The slab was cut from the bulk crystal, with 4 bilayers and a bare, relaxed back. The lowest 2 are held. For this record DFT relaxed all but the 48 held atoms of the slab's 96 (Ga₄₈N₄₈), in a periodic cell of 10.85 by 10.35 Å at 118° (0.99 nm²) that is 25 Å high. The cell's sides and the held atoms' places were set beforehand, with our DFT code, another plane-wave PAW code.", "dft": "Plane-wave PAW DFT in VASP 6.6.1, with a cutoff of 500 eV, the Γ point alone, Gaussian smearing of 0.01 eV and a dipole correction. Each gas is one molecule in a box, at the same cutoff. The PAW datasets are VASP's C_GW_new, F_GW_new, Ga_d, H_GW and N_GW_new, whose projectors are applied in real space on slabs. Structures were converged on r²SCAN+rVV10's own forces, to 0.03 eV/Å unless a doubt says otherwise, by our optimiser, in which a learned potential only chooses the next point. Each energy is then a single point from a fresh start, with its total moment held at a whole number. Where a closed shell on a slab had orbitals that polarise easily, or a narrow gap, a start with opposed moments was tried too, and a triplet if that won, if the gap was narrow or, in r²SCAN+rVV10, if one atom had filled and empty levels close together. A molecule with a small gap was tried at other total moments. Other methods began from r²SCAN+rVV10's moments, and on a slab kept an open shell's total. The lowest state is given, and that search can miss a lower one. The values in HSE06-D3(BJ), rev-vdW-DF2 and RPBE are such single points on r²SCAN+rVV10's structures, and not those methods' own minima or saddles. RPBE has no dispersion term, so can put a state that dispersion binds, as it does a large adsorbed molecule, far too high. The values on a finer k-mesh are single points on the same structures. Short launches in RPBE start each run, seed its spins, and print the charges of r²SCAN+rVV10's orbitals, which they then hold still. Their energies and forces, of which VASP can warn, aren't used. HSE06's exact exchange is on VASP's coarser grid (PRECFOCK = Fast), which by an estimate puts about 1% of such cases off by 0.02 to 0.05 eV, or over 10% of a small value.", "search": "Paths were searched with the potential PET-MAD (PET-MAD-S 1.6, learned from r²SCAN without spin), with D3(BJ) added. From 3 choices of reacting atoms it relaxed 112 poses with the bonds half made, tried to climb from 17 of them to saddles, and drove the bonds from 10 other starts, and found 11 paths, repeats included. 2 of the lowest paths were then tried in DFT. The record gives one that runs downhill from the gas if there is one, and otherwise the lowest, preferring those without side reactions. Each saddle has a negative curvature in DFT, and was followed down on both sides. A lower path, or another reaction altogether, may exist. Any barrier between the gas and the path's start wasn't searched for in DFT. Beside those counts, a second search from 40 new starts, with another learned potential, offered DFT no further path. The lowest product was sought from poses of the whole gas, and then by 210 relaxations in another learned potential, with the fragments set down at random sites or as in like cases' products. DFT relaxed 3 of the forms that those searches gave. The times that are listed leave out those searches' runs on the potentials.", "zero_point_terms": "They are harmonic, from the vibrations of 11 atoms at and around the reacting bonds, with all the others held. DFT's are from central differences of 0.03 Å, which soften the turning of an X–H, so that a free H₂'s or HF's reads up to about 200i cm⁻¹. "}, "known_errors": ["This sort of step hasn't been checked against measurements. Where 17 saddles from the same search were set against experiments, mostly for small molecules on silicon and metals, r²SCAN+rVV10's energy from the gas was off by 0.38 eV on average (70% of their mean size), and too low in 16. These checks, and any counts of repeated searches, are from calculations in our DFT code, another code. The quickest 26 of 28 steps that were searched afresh in both codes had the same sort of outcome, though in one a search found only a part of the path. Their r²SCAN+rVV10 barriers and other energies differed by a mean 0.018 eV (under 2%), and by at most 0.05 eV but for two reaction energies (0.13 and 0.28 eV), whose searches probably found different products. The other 2 weren't compared.", "In a random 44 steps with a whole barrier, a harder search from another seed moved that by a mean 0.04 eV (3%), and lowered no highest saddle by over 0.05 eV, but in two it found only a barrier 0.3 or 0.5 eV (5 or 48%) higher. Of eight with a partial or stray path, it lowered one by 1.05 eV (75% of those barriers' mean). Of 11 with no barrier, it gave a saddle in one. ", "Energies are electronic ones, extrapolated to no smearing, with no zero-point, thermal or entropy terms and no spin–orbit coupling. They hold for this slab and coverage, and the slab's size wasn't varied for this case.", "The usual search tries only some starts, at nearby pairs of sites, so for a dissociation it can miss a much easier route, such as an attack from another side or by a farther atom."], "reacting_bonds": {"mechanism_searched": "One C–F bond parts. The halves were drawn towards open atoms of the surface, but are free to end anywhere, or to part further.", "site_and_mechanism": "with F drawn to Ga and C to N", "bonds_to_break": ["F101–C97"], "pairs_that_the_search_drew_together": ["Ga85–F101", "N91–C97"]}, "outcome": "One saddle was found on the path.", "values": [{"quantity": "barrier", "definition": "The energy of the saddle less that of the adsorbed complex. The path itself starts 0.04 eV above the latter, and no barrier between those two was calculated.", "eV": {"r²SCAN+rVV10": 1.25, "HSE06-D3(BJ)": 1.46, "rev-vdW-DF2": 1.13, "RPBE": 1.19, "r²SCAN+rVV10 on a finer k-mesh": 1.25}, "agreement": "The slab's 3 methods with dispersion span 0.33 eV, or 26% of r²SCAN+rVV10's value.", "zero_point_term_to_add_eV": {"r²SCAN+rVV10": -0.07}}, {"quantity": "saddle's energy from the gas", "definition": "The energy of the saddle less that of the reactants apart. It's negative where the saddle lies below the gas's level.", "eV": {"r²SCAN+rVV10": 0.57, "HSE06-D3(BJ)": 0.88, "rev-vdW-DF2": 0.6, "RPBE": 1.12, "r²SCAN+rVV10 on a finer k-mesh": 0.57}, "agreement": "The slab's 3 methods with dispersion agree on the sign, and span 0.31 eV, or 54% of r²SCAN+rVV10's value. RPBE, without dispersion, has the same sign as r²SCAN+rVV10.", "zero_point_term_to_add_eV": {"r²SCAN+rVV10": -0.03}}, {"quantity": "reverse barrier", "definition": "The energy of the saddle less that of the path's end.", "eV": {"r²SCAN+rVV10": 3.51, "HSE06-D3(BJ)": 3.77, "rev-vdW-DF2": 3.3, "RPBE": 3.21, "r²SCAN+rVV10 on a finer k-mesh": 3.49}, "agreement": "The slab's 3 methods with dispersion span 0.47 eV, or 13% of r²SCAN+rVV10's value.", "zero_point_term_to_add_eV": {"r²SCAN+rVV10": -0.08}}, {"quantity": "adsorption energy", "definition": "The energy of the adsorbed complex less that of the reactants apart. It's negative where the gas binds, before it reacts. Only places near the reacting sites were searched.", "eV": {"r²SCAN+rVV10": -0.68, "HSE06-D3(BJ)": -0.58, "rev-vdW-DF2": -0.53, "RPBE": -0.07, "r²SCAN+rVV10 on a finer k-mesh": -0.68}, "agreement": "The slab's 3 methods with dispersion agree on the sign, and span 0.15 eV, or 22% of r²SCAN+rVV10's value. RPBE, without dispersion, has the same sign as r²SCAN+rVV10.", "zero_point_term_to_add_eV": {"r²SCAN+rVV10": 0.04}}, {"quantity": "reaction energy", "definition": "The energy of the path's end less that of the reactants apart. It's negative where the step releases energy. The product is the minimum in which this path ends, and may not be the lowest.", "eV": {"r²SCAN+rVV10": -2.94, "HSE06-D3(BJ)": -2.89, "rev-vdW-DF2": -2.7, "RPBE": -2.08, "r²SCAN+rVV10 on a finer k-mesh": -2.92}, "agreement": "The slab's 3 methods with dispersion agree on the sign, and span 0.24 eV, or 8% of r²SCAN+rVV10's value. RPBE, without dispersion, has the same sign as r²SCAN+rVV10.", "zero_point_term_to_add_eV": {"r²SCAN+rVV10": 0.05}}], "rate_constants": {"about": "log₁₀ of rates in s⁻¹ over one saddle at one site, by harmonic transition-state theory. Each takes its method's energies, and r²SCAN+rVV10's quantum vibrations of the atoms that the zero-point terms cover, with those under 50 cm⁻¹ raised to that. The spread is that of the methods with dispersion. It isn't the whole error, since tunnelling, other paths, anharmonic motion and the other atoms' entropy are left out. None is given where a barrier is too low for the theory, or from a molecule that the method binds by under 3kT. They haven't been checked against measurements, and aren't rates of growth or etching.", "tables": [{"of": "From the gas over the saddle. It's for a free site and an ideal gas at 1 Torr, and holds while adsorbed molecules mostly desorb again. None is given where they would mostly fill the site.", "rates": [{"celsius": 25, "log10_per_second": {"r²SCAN+rVV10": null, "HSE06-D3(BJ)": -12.5, "rev-vdW-DF2": -7.7, "RPBE": -16.5}}, {"celsius": 250, "log10_per_second": {"r²SCAN+rVV10": -3.0, "HSE06-D3(BJ)": -6.0, "rev-vdW-DF2": -3.3, "RPBE": -8.3}, "spread_in_decades": 3.0}, {"celsius": 600, "log10_per_second": {"r²SCAN+rVV10": -0.5, "HSE06-D3(BJ)": -2.3, "rev-vdW-DF2": -0.6, "RPBE": -3.6}, "spread_in_decades": 1.8}]}, {"of": "From the adsorbed complex over the saddle. The molecule can desorb instead, so this doesn't rank gases by how readily they react.", "rates": [{"celsius": 25, "log10_per_second": {"r²SCAN+rVV10": -7.9, "HSE06-D3(BJ)": -11.3, "rev-vdW-DF2": -5.8, "RPBE": null}, "spread_in_decades": 5.5}, {"celsius": 250, "log10_per_second": {"r²SCAN+rVV10": 0.9, "HSE06-D3(BJ)": -1.1, "rev-vdW-DF2": 2.0, "RPBE": null}, "spread_in_decades": 3.1}, {"celsius": 600, "log10_per_second": {"r²SCAN+rVV10": 5.6, "HSE06-D3(BJ)": 4.4, "rev-vdW-DF2": 6.2, "RPBE": null}, "spread_in_decades": 1.8}]}, {"of": "Backwards from the path's end over the saddle.", "rates": [{"celsius": 25, "log10_per_second": {"r²SCAN+rVV10": -44.7, "HSE06-D3(BJ)": -49.2, "rev-vdW-DF2": -41.2, "RPBE": -39.6}, "spread_in_decades": 8.0}, {"celsius": 250, "log10_per_second": {"r²SCAN+rVV10": -19.5, "HSE06-D3(BJ)": -22.1, "rev-vdW-DF2": -17.5, "RPBE": -16.6}, "spread_in_decades": 4.6}, {"celsius": 600, "log10_per_second": {"r²SCAN+rVV10": -6.1, "HSE06-D3(BJ)": -7.6, "rev-vdW-DF2": -4.8, "RPBE": -4.3}, "spread_in_decades": 2.8}]}]}, "notes": ["A separate search over sites and conformers found no product of this equation alone that lies more than 0.05 eV below this path's."], "states": {"about": "All of these are r²SCAN+rVV10's, unless a key names another method. An atom's number is its place in the cell, and a bonded neighbour is any atom within about 1.3 times the sum of the covalent radii, which at a saddle can be a mere contact. Energies count from the surface before the step, with any arriving gas far away. An imaginary wavenumber is from DFT's curvature along a direction that the optimiser's model gave, so its size is roughly a lower limit. Stiff vibrations are the harmonic ones above 1300 cm⁻¹, of the atoms around the reacting bonds alone. A slab's gap and edges are those of the whole thin slab at its k-points, surface states and underside included, so they aren't the material's own. Where a molecule has no bound empty level, its LUMO is a state of its box. The dipole is the whole cell's, and is positive where its positive end is on top. Bader's charges are from VASP's smooth valence density, in basins that critic2 found, and in tests lay up to 0.23 e from those of our DFT code (about 6% of Si's, and 10% of H's). ", "in_order": [{"state": "the surface before the step", "is": "a minimum", "bonded_neighbours_Å": {"Ga85": "N91 1.81, N79 1.90, N81 1.90", "N91": "Ga85 1.81, Ga76 1.89, Ga74 1.89"}, "bader_charges_e": {"Ga85": 1.5, "N91": -1.53}, "gap_eV": {"r²SCAN+rVV10": 1.92, "HSE06-D3(BJ)": 2.82}, "band_edges_from_the_vacuum_eV": {"r²SCAN+rVV10": {"highest_filled": -5.88, "lowest_empty": -3.96}, "HSE06-D3(BJ)": {"highest_filled": -6.32, "lowest_empty": -3.5}}, "dipole_e_Å": -0.02}, {"state": "the arriving gas", "is": "a molecule of CH₃F", "lengths_Å": {"F101–C97": 1.39}, "stiff_vibrations_per_cm": [1467, 1481, 1483, 3018, 3108, 3110], "bonded_neighbours_Å": {"C97": "H100 1.09, H98 1.09, H99 1.09, F101 1.39", "F101": "C97 1.39"}, "bader_charges_e": {"C97": 0.56, "F101": -0.67}, "homo_lumo_gap_eV": {"r²SCAN+rVV10": 8.3, "HSE06-D3(BJ)": 9.04}}, {"state": "the adsorbed complex", "is": "a minimum off the path, the lowest that was found with the gas whole, which may lie at another site", "energy_eV": -0.68, "lengths_Å": {"F101–C97": 1.44, "F101–Ga85": 2.14, "C97–Ga85": 3.21}, "stiff_vibrations_per_cm": [1427, 1466, 1483, 3039, 3154, 3170], "bonded_neighbours_Å": {"Ga85": "N91 1.83, N79 1.91, N81 1.92, F101 2.14", "C97": "H100 1.09, H99 1.09, H98 1.09, F101 1.44", "F101": "C97 1.44, Ga85 2.14"}, "bader_charges_e": {"Ga85": 1.62, "C97": 0.4, "F101": -0.68, "sum over the atoms from the gas": 0.0}, "gap_eV": {"r²SCAN+rVV10": 1.93, "HSE06-D3(BJ)": 2.83}, "dipole_e_Å": 0.36}, {"state": "the path's start", "is": "a minimum", "energy_eV": -0.64, "lengths_Å": {"F101–C97": 1.44, "Ga85–F101": 2.15, "N91–C97": 3.13}}, {"state": "the saddle", "is": "a saddle", "energy_eV": 0.57, "lengths_Å": {"F101–C97": 2.01, "Ga85–F101": 1.87, "N91–C97": 2.46}, "imaginary_wavenumber_per_cm": 481, "stiff_vibrations_per_cm": [1410, 1436, 3108, 3280, 3299], "bonded_neighbours_Å": {"Ga85": "N91 1.86, N81 1.92, N79 1.92, F101 1.87", "N91": "Ga85 1.86, Ga74 1.89, Ga76 1.89", "C97": "H98 1.08, H99 1.08, H100 1.08", "F101": "Ga85 1.87"}, "bader_charges_e": {"Ga85": 1.71, "N91": -1.48, "C97": 0.0, "F101": -0.68, "sum over the atoms from the gas": -0.21}, "gap_eV": {"r²SCAN+rVV10": 1.7, "HSE06-D3(BJ)": 2.52}, "dipole_e_Å": 0.25}, {"state": "the path's end", "is": "a minimum", "energy_eV": -2.94, "lengths_Å": {"F101–C97": 2.93, "Ga85–F101": 1.78, "N91–C97": 1.49}, "stiff_vibrations_per_cm": [1442, 1452, 1473, 2848, 3047, 3099], "bonded_neighbours_Å": {"Ga85": "F101 1.78, N81 1.94, N79 1.94, N91 1.96", "N91": "C97 1.49, Ga76 1.95, Ga74 1.95, Ga85 1.96", "C97": "H100 1.09, H99 1.09, H98 1.11, N91 1.49", "F101": "Ga85 1.78"}, "bader_charges_e": {"Ga85": 1.75, "N91": -1.42, "C97": 0.32, "F101": -0.75, "sum over the atoms from the gas": -0.39}, "gap_eV": {"r²SCAN+rVV10": 1.99, "HSE06-D3(BJ)": 2.9}, "dipole_e_Å": -0.2}]}, "structures": {"about": "Positions in Å of the reacting groups and the atoms that hold them, with the vacuum along +z. The minima and saddles are r²SCAN+rVV10's. The slab is periodic in its plane, so two bonded atoms may be printed a cell apart.", "the path's start": "Ga74 -4.92 9.09 14.33; Ga76 -2.15 10.59 14.34; N79 -3.39 6.25 14.25; N81 -0.60 7.76 14.25; Ga85 -2.38 7.71 14.96; N91 -3.25 9.31 15.16; C97 -2.80 8.01 17.98; H98 -2.37 9.00 17.87; H99 -2.61 7.55 18.94; H100 -3.86 8.03 17.72; F101 -2.15 7.15 17.02", "the saddle": "Ga74 -4.93 9.08 14.30; Ga76 -2.13 10.60 14.31; N79 -3.39 6.25 14.24; N81 -0.60 7.76 14.25; Ga85 -2.34 7.65 15.05; N91 -3.23 9.28 15.10; C97 -3.31 9.10 17.54; H98 -2.81 10.03 17.33; H99 -2.99 8.56 18.42; H100 -4.35 9.00 17.25; F101 -2.29 7.49 16.90", "the path's end": "Ga74 -4.96 9.06 14.27; Ga76 -2.11 10.61 14.27; N79 -3.39 6.27 14.25; N81 -0.63 7.77 14.25; Ga85 -2.32 7.59 15.18; N91 -3.25 9.31 15.17; C97 -3.50 9.77 16.56; H98 -4.04 10.74 16.58; H99 -2.56 9.92 17.11; H100 -4.11 9.06 17.12; F101 -2.10 7.21 16.91"}, "run_times": ["search for the step's paths with the learned potential PET-MAD and D3(BJ) (101 atoms): 2,199 s on 16 vCPUs (AMD EPYC).", "starts for a second search with the learned potential PET-MAD and D3(BJ) (101 atoms): 305 s on 8 vCPUs (AMD EPYC).", "searches for saddles and their ends with a learned potential, and not DFT (101 atoms): 43 s on one shared H100.", "r²SCAN+rVV10 relaxation in VASP, with the learned potential PET-MAD choosing the steps (96 atoms): 570 s on 16 vCPUs (AMD EPYC).", "r²SCAN+rVV10 single point in VASP, after a rough start in RPBE, 13 runs (96 to 101 atoms): 285 to 1,090 s each on 32 vCPUs (AMD EPYC, Intel Xeon).", "r²SCAN+rVV10 relaxation of a molecule in VASP, with the learned potential PET-MAD choosing the steps (5 atoms): 391 s on 8 vCPUs (AMD EPYC).", "r²SCAN+rVV10 single point of a molecule in VASP, after a rough start in RPBE, 2 runs (5 atoms): 46 to 122 s each on 8 vCPUs (AMD EPYC).", "r²SCAN+rVV10 search for saddles and their ends in VASP, with the learned potential PET-MAD choosing the steps (101 atoms): 3,090 s on 32 vCPUs (Intel Xeon).", "r²SCAN+rVV10 relaxation in VASP, with the learned potential PET-MAD choosing the steps, 5 runs (101 atoms): 416 to 808 s each on 32 vCPUs (AMD EPYC, Intel Xeon).", "rev-vdW-DF2 single point of a molecule in VASP, after a rough start in RPBE (5 atoms): 35 s on 8 vCPUs (AMD EPYC).", "RPBE single point of a molecule in VASP, after a rough start in RPBE (5 atoms): 16 s on 8 vCPUs (AMD EPYC).", "HSE06-D3(BJ) single point of a molecule in VASP, after a rough start in RPBE (5 atoms): 29 s on 8 vCPUs (AMD EPYC).", "rev-vdW-DF2 single point in VASP, after a rough start in RPBE, 4 runs (96 to 101 atoms): 339 to 772 s each on 16 vCPUs (AMD EPYC, Intel Xeon).", "RPBE single point in VASP, after a rough start in RPBE, 4 runs (96 to 101 atoms): 212 to 503 s each on 16 vCPUs (AMD EPYC, Intel Xeon).", "HSE06-D3(BJ) single point in VASP, after a rough start in RPBE, 4 runs (96 to 101 atoms): 507 to 3,864 s each on 32 vCPUs (AMD EPYC).", "r²SCAN+rVV10 force constants by finite differences in VASP, 4 runs (96 to 101 atoms): 4,496 to 7,086 s each on 32 vCPUs (AMD EPYC).", "r²SCAN+rVV10 force constants by finite differences in VASP (5 atoms): 581 s on 8 vCPUs (AMD EPYC)."]}